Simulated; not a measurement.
{"formula": "Zn2SnSiAs4", "space_group": "I-4", "property": "point defect", "of": {"defect": "C on As's site"}, "method": {"name": "r²SCAN supercell at one k-point, searched from several starting structures in PBEsol, corrected for its size, and set against HSE06's band edges", "program": "VASP 6.6.1, with our DFT code for the band edges and the permittivity, and pydefect 0.10.1 for the correction", "known_error": "Twenty-four acceptors' levels were 0.26 eV from measured ones on average, and mostly too deep; formation energies were 0.5 eV off for Schottky and Frenkel pairs, nearly all in halides, and a like calculation of neutral oxygen vacancies was 0.8 eV off."}, "notes": ["Charges from +1 to −1 were calculated, in a supercell of 48 atoms whose images lie 10.7 Å apart. There, at one mean-value k-point, away from Γ, VASP relaxed eight defect structures with PBEsol, and then, with r²SCAN, the best at each charge that the defect held. A relaxation stops, often at its first step in the second functional, once it is predicted to gain under 4 meV more in the first or 8 meV in the second, and that gain is counted. One that runs out of steps may have up to 50 meV left. The size correction (after Kumagai and Oba) uses a static permittivity of 14.0 to 14.2 by axis.", "Only the nearest neighbours are listed, so longer bonds may be left out."], "structure": {"cell": {"a": 5.733, "c": 11.356}, "sites": [["Zn", "2a", 0, 0, 0], ["Zn", "2c", 0, 0.5, 0.25], ["Sn", "2b", 0, 0, 0.5], ["Si", "2d", 0, 0.5, 0.75], ["As", "8g", 0.2297, 0.2454, 0.8672]], "relaxed_in": "r²SCAN", "starting_structure": "a calculated one from the Open Quantum Materials Database"}, "values": {"host_band_gap_eV": 1.36, "stable_charges": [0, -1], "transition_levels": [{"charges": "0/-1", "above_valence_band_eV": 0.02, "below_conduction_band_eV": 1.34, "kind": "shallow acceptor"}], "formation_energy_with_fermi_level_at_valence_band_top_eV": {"0": 2.9, "-1": 2.93}, "formation_energy_with_fermi_level_in_mid_gap_eV": 2.25, "growth_for_these_energies": {"favours_the_defect": "most", "chemical_potentials_from_elements_at_0_K_eV": {"C": -0.15, "As": -0.23}, "in_equilibrium_with": ["the phases into which the crystal would decompose, in its place", "solid ZnSiAs₂ from the Materials Project", "solid Zn₃As₂ from the Materials Project", "solid ZnAs₂ from the Materials Project", "solid SiC from the Materials Project"]}}, "ground_state": {"method": "r²SCAN", "program": "our DFT code", "energy_above_hull_meV_per_atom": 7, "magnetic_order": "none"}, "notes_on_the_results": {"notes": ["Aligned by the mean electrostatic potential, HSE06's valence-band top lies 0.20 eV below r²SCAN's, and its conduction-band bottom 0.19 eV above r²SCAN's, whose gap is 0.98 eV with the supercell's settings. These values leave out spin–orbit coupling, which narrows the ground state's gap by 0.10 eV. Unless it is said below, a deep level stays put while those edges move, so its depth changes by that edge's shift.", "The level (0/−1) is shallow: no deeper state of its hole was found by a search that began in PBEsol, and a hydrogen-like model with a calculated band mass of 0.36 free-electron masses binds it by roughly 0.024 eV.", "At a charge of −1, it has 1 Si at 1.86 Å, 2 Zn at 2.07 Å and 1 Sn at 2.21 Å, where As had 1 Si at 2.37 Å, 2 Zn at 2.45 to 2.48 Å and 1 Sn at 2.61 Å.", "These energies put the crystal 7 meV per atom above its competing phases of other formulas, which is within the functional's error, so it is taken as level with them, which narrows the chemical potentials' range or fixes them.", "The remaining notes are on the crystal's structure and ground state.", "At its size, the gap in r²SCAN is typically 20 to 40% too narrow, by our tests, and can be under half the real one."]}, "run_times": {"this_property": ["Our DFT code, r²SCAN single point (8 atoms, 4×4×4 k-mesh): 9 s on 4 vCPUs (AMD EPYC).", "Our DFT code, HSE06 single point with band energies (8 atoms, 75 k-points, bands at 3 k-points): 60 s on 16 vCPUs (AMD EPYC).", "Our DFT code, r²SCAN single point with band energies (8 atoms, 5×5×5 k-mesh, bands at 4 k-points): 12 s on 4 vCPUs (AMD EPYC).", "Our DFT code, r²SCAN DFPT Γ-point phonons, permittivity and Born charges with their ground state (8 atoms, 128 k-points, further k-points of its own for the field's response): 63 s on 16 vCPUs (AMD EPYC).", "pydefect, finite-size charge corrections, 7 runs: 2 s each on 4 vCPUs (AMD EPYC), summing to 14 s.", "Its runs, timed or not, include those on the perfect crystal, and any on an element, but not those behind its hull of competing phases."]}}